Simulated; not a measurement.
{"formula": "ReOF4", "space_group": "C2/c", "property": "surface energy and band edges", "of": {"face": "(2 0 -1)", "termination": "F, with OF at 1.59 Å beneath it as cut"}, "method": {"name": "r²SCAN+rVV10 on a slab, with HSE06 for the band edges that are marked so", "program": "dft", "known_error": "Magnets with a gap are untested, and on ten faces of other crystals ionisation energies were on average 0.8 eV too low in r²SCAN and 0.4 eV off in HSE06, and up to 1.7 and 1.1 too low."}, "notes": ["The slab was started in the crystal's magnetic order, and no other was tried at the face.", "Layers, chains or molecules can stay where the learned potential left them, with forces under the limit, so the outer atoms' moves are unsure.", "The moments are sizes, for each element's outermost atoms, however deep those lie. Each is within a sphere whose radius is about 0.4 of its atom's shortest bond, so a change in that bond at the face changes the value by that alone.", "The cut isn't flat, but goes round some atoms.", "The cut breaks no bond between nearest neighbours.", "The slab's atoms weren't shaken in DFT, so any distortion that orders the orbitals at the face may have been missed. In our tests with a U on six faces whose ions have a choice of orbitals, shaking lowered two surface energies, by 12 and 23%.", "The slab is bare and stoichiometric. A learned potential (PET-OMat) chose its cut and starting positions, from which r²SCAN+rVV10 relaxed it, with its middle held. A reconstruction may have been missed.", "The remaining notes are on the crystal's structure and ground state.", "Without a U, the gap in r²SCAN+rVV10 of a compound with moments on an open d shell can be several times too narrow.", "With spin–orbit coupling a gap in r²SCAN+rVV10 is usually too narrow, so it needn't be nearer the real one than the gap without.", "The magnetic orders were compared without spin–orbit coupling, which is strong on Re, and can change which is lowest.", "r²SCAN+rVV10 can choose the wrong magnetic order, or give one to a crystal that really has none."], "caution": "The crystal's structure or ground state is in some doubt; see the notes after the results.", "structure": {"cell": {"a": 18.203, "b": 5.491, "c": 14.286, "beta": 113.59}, "sites": [["Re", "8f", 0.1102, 0.0867, 0.181], ["Re", "8f", 0.136, 0.4126, 0.8921], ["O", "8f", 0.1309, 0.1284, 0.6152], ["O", "8f", 0.1772, 0.375, 0.4782], ["F", "8f", 0.0015, 0.1453, 0.1084], ["F", "8f", 0.0373, 0.3544, 0.8973], ["F", "8f", 0.0794, 0.3862, 0.2739], ["F", "8f", 0.0794, 0.1123, 0.7715], ["F", "8f", 0.1306, 0.3662, 0.1231], ["F", "8f", 0.1724, 0.1302, 0.9676], ["F", "8f", 0.2096, 0.3591, 0.834], ["F", "8f", 0.2051, 0.1409, 0.2941]], "relaxed_in": "r²SCAN+rVV10", "starting_structure": "a measured one from the Crystallography Open Database", "slab": {"atoms": 144, "thickness_A": 26.4, "surface_cell": {"a": 5.49, "b": 13.8, "gamma": 78.5}}}, "values": {"surface_energy_J_per_m2": 0.14, "ionisation_energy_eV": 7.19, "electron_affinity_eV": 5.62, "ionisation_energy_hse06_eV": 8.35, "electron_affinity_hse06_eV": 5.28, "gap_at_face_eV": 1.57, "tensile_surface_stress_averaged_over_directions_N_per_m": 0.1, "outer_atoms_move_out_from_slab_middle_A": {"F": 0.04}, "moment_within_spheres_of_topmost_atoms_μB": {"Re": 0.34}, "their_moment_within_spheres_in_the_crystal_μB": {"Re": 0.34}}, "ground_state": {"method": "r²SCAN+rVV10", "program": "dft", "energy_above_hull_meV_per_atom": 0, "magnetic_order": "antiferromagnetic", "kind_of_order_is_decided_in_this_method": false}, "notes_on_the_results": {"notes": ["The values leave out spin–orbit coupling, which takes the crystal's gap from 1.57 to 1.46 eV, and can move both band edges.", "Another cut of this face gives 0.14 J/m².", "The remaining notes are on the crystal's structure and ground state.", "Its volume ends 8% smaller than in the measured structure from which it began. The calculation leaves out thermal and zero-point expansion.", "The magnetic order is undecided, since the lowest states are too close to rank with confidence.", "The ground state's band edges weren't searched for again with spin–orbit coupling, so its gap with that may be too wide."]}, "run_times": {"this_property": ["The learned potential PET-OMat, first guess at the structure, which DFT may not use (48 atoms): 11 s on 4 vCPUs (Intel Xeon).", "The learned potential PET-OMat, screening and relaxations of candidate slabs, 4 runs: from 2.8 min (at most 96 atoms, 1 face) to 12 min (at most 200 atoms, 8 faces) on 16 vCPUs, summing to 26 min.", "r²SCAN+rVV10 relaxation in a fixed cell, 12 runs (spin-polarised, cell with vacuum): from 48 s (48 atoms, 9 k-points, 8 steps) to 10 min (96 atoms, 9 k-points, 21 steps) on 16 vCPUs, summing to 49 min.", "r²SCAN+rVV10 single point, 22 runs (spin-polarised): from 20 s (96 atoms, 3 k-points, cell with vacuum) to 5.7 min (144 atoms, 8 k-points, cell with vacuum) on 16 vCPUs, summing to 41 min.", "r²SCAN+rVV10 single point with band energies, 7 runs (spin-polarised): from 34 s (48 atoms, 16 k-points, bands at 1 k-point) to 15 min (144 atoms, 8 k-points, bands at 18 k-points, cell with vacuum) on 16 vCPUs (Intel Xeon), summing to 57 min.", "HSE06 single point with band energies (48 atoms, 16 k-points, bands at 1 k-point, spin-polarised): 2.3 min on 32 vCPUs (Intel Xeon).", "HSE06 single point, 6 runs (spin-polarised, cell with vacuum): from 2.8 min (48 atoms, 9 k-points) to 7.0 min (96 atoms, 3 k-points) on 16 vCPUs, summing to 27 min.", "Together these used 55 vCPU-hours.", "These runs were for 6 cuts of its faces together."]}}